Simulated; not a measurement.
{"formula": "Sr2Pd3In", "space_group": "P6_3/mmc", "property": "optical response and colour of a metal", "method": {"name": "r²SCAN", "program": "dft", "known_error": "In our tests on 21 metals, its reflectance near 633 nm missed the measured one by 4 percentage points in the median, but by 19 to 28 in copper, TiN and AuAl₂, and in an earlier test by 38 in VN."}, "notes": ["The spectrum is that of independent particles, without local fields or spin–orbit coupling. The free electrons' damping isn't calculated, but taken as 0.1 eV. The transitions between bands are smeared by 0.1 eV, and their lifetimes, which would smooth peaks and dips, are left out.", "A reflectance is a flat surface's at normal incidence, and the colour is that of its mirror reflection in daylight. They and ε are means over polarisations. The film is free-standing and has that mean ε, and the sunlight is AM1.5G. The sphere is far smaller than the wavelength, and a value for a range is a mean over photon energy. The dip is the lowest clear local minimum from 390 to 750 nm, and its place is only rough.", "The lowest plasmon is taken as the first energy at which ε₁ rises through zero with an ε₂ under 2, or under 5 if that zero is sharp. The strongest peak of energy loss can lie far higher."], "caution": "The crystal's structure or ground state is in some doubt; see the notes after the results.", "structure": {"cell": {"a": 5.848, "c": 8.87}, "sites": [["Sr", "4f", "1/3", "2/3", 0.0653], ["Pd", "6h", 0.8297, 0.6594, 0.25], ["In", "2a", 0, 0, 0]], "relaxed_in": "r²SCAN", "starting_structure": "a calculated one from the Alexandria database"}, "values": {"unscreened_plasma_energy_of_free_electrons_eV": 3.93, "least_unscreened_plasma_energy_over_polarisations_eV": 3.38, "polarisation_of_plasmon_and_onset": "along c", "lowest_plasmon_eV": 7.9, "interband_onset_eV": null, "reflectance_percent": {"450 nm": 52, "550 nm": 47, "633 nm": 55, "650 nm": 57}, "permittivity_at_633_nm": {"ε1": -4.7, "ε2": 13}, "dip_in_reflectance": {"wavelength_nm": 530, "reflectance_percent": 47}, "interband_ε2": {"0.5 eV": 51, "0.75 eV": 45, "1 eV": 27, "1.25 eV": 20, "1.5 eV": 19, "2 eV": 13, "3 eV": 11, "5 eV": 4.4}, "plasmonic_quality_−ε1/ε2_at_633_nm": 0.36, "colour_CIELAB": {"L*": 75, "a*": 5, "b*": -2, "C*": 6}, "sunlight_absorbed_by_an_opaque_piece_percent": 40, "daylight_through_a_10_nm_film_percent": 35, "width_of_hyperbolic_range_eV": 0.0, "absorption_of_a_small_sphere_in_water_um2_per_um3": {"400 to 700 nm": 22, "700 to 1350 nm": 6.2}, "mean_interband_ε2_from_800_to_2500_nm": 31}, "ground_state": {"method": "r²SCAN", "program": "dft", "energy_above_hull_meV_per_atom": 45, "magnetic_order": "none"}, "notes_on_the_results": {"notes": ["The free electrons' plasma energy is 3.93 eV (3.4 across c and 4.8 along c). The plasmon is given for light polarised along c, where the crystal conducts best. That polarisation's ε₁ first rises through zero at 2.12 eV, but with an ε₂ of 6.9 that is too damped to count as a plasmon. The lowest zero that is sharp, or has little loss, is the plasmon at 7.90 eV. By axis, the lowest plasmons are: none under 8 eV (a zero at 5.75 eV is too damped) across c and 7.90 eV (a zero at 2.12 eV is too damped) along c.", "For light polarised along c, the ε₂ of the transitions between bands is already over 1 at 0.3 eV, the lowest energy that is looked at, so no onset is given. A clear window, in which it stays under 1 just above the plasmon, is looked for only where the plasmon lies under 5 eV.", "At 633 nm, depending on the polarisation, it reflects 58% across c and 50% along c, a contrast of 8 points.", "The absorption of a small sphere of it in water has no strong, clear peak between 0.5 and 5 eV, but rises to 102 μm² per μm³ by 5 eV. The sphere's plasmon needs ε₁ near −3.5 and a small ε₂.", "From 6.12 eV to 7.89 eV, ε₁ is negative for one polarisation and positive for another, and that is the widest of several such stretches. But to count as hyperbolic it has to be larger in size than ε₂ in both, and no such range is 0.05 eV wide. Within that stretch it comes nearest at 7.67 eV, where ε is 0.42 + 2.2i across c and −0.34 + 1.8i along c.", "The remaining notes are on the crystal's structure and ground state.", "Another structure of this formula, one from Alexandria in space group R-3m, lies 25 meV per atom below the crystal."]}, "run_times": {"this_property": ["r²SCAN single point with independent-particle optics (12 atoms, 320 k-points, 214 bands, k·p interpolation between the k-points): 4.5 min on 4 vCPUs (Intel Xeon)."]}}